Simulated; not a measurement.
{"material": "amorphous Co₇₁Ta₂₀Hf₉", "nominal_atomic_percent": {"Co": 71.0, "Hf": 9.0, "Ta": 20.0}, "how_its_cells_were_made": "The learned potential PET-OMat-S 1.0 cooled 4 melts of about 100 atoms (starting temperature 2000 to 2200 K) at 17 to 47 K/ps, with its pressure corrected to DFT's, to 45% of their starting temperature, and then to 300 K in a few ps. VASP, in r²SCAN at one k-point, with collinear spin from a ferromagnetic start, then relaxed each glass's atoms and volume at 0 K. So fast a quench leaves more disorder than a real glass has, and the composition may really crystallise or unmix.", "cell": "Number 1 of 4. One cell's values scatter about the glass's.", "atoms_in_the_cell": {"Co": 70, "Hf": 9, "Ta": 20}, "structure": {"method": "A learned potential's quench, relaxed in r²SCAN by VASP.", "cubic_cell_side_angstrom": 10.905, "positions_angstrom": {"Co": [[6.79, 5.83, 6.04], [6.55, 8.48, 2.83], [5.01, 1.16, 10.15], [10.83, 9.91, 0.0], [5.53, 8.77, 7.86], [2.72, 9.68, 3.51], [2.28, 8.8, 10.67], [3.97, 9.37, 5.82], [3.7, 10.88, 1.39], [7.11, 6.56, 1.01], [1.43, 10.31, 1.68], [1.52, 7.76, 4.08], [4.58, 6.79, 6.41], [7.59, 7.91, 7.91], [4.27, 7.86, 4.01], [5.47, 5.12, 0.09], [1.56, 1.06, 7.81], [8.92, 4.9, 5.48], [4.51, 8.82, 1.67], [4.4, 7.14, 10.89], [5.94, 10.66, 6.31], [5.31, 5.62, 4.3], [0.03, 1.3, 0.93], [9.3, 3.17, 0.39], [3.78, 5.26, 9.05], [5.53, 1.66, 5.09], [5.69, 4.26, 2.28], [10.23, 6.94, 3.79], [2.83, 7.36, 2.08], [10.73, 8.62, 5.72], [3.56, 1.39, 6.25], [7.45, 1.73, 1.93], [9.93, 7.55, 8.07], [7.25, 3.59, 6.84], [2.56, 5.51, 6.96], [7.86, 4.3, 1.79], [5.13, 6.57, 2.2], [6.6, 2.71, 0.12], [0.03, 9.39, 3.46], [3.59, 2.38, 8.49], [7.72, 4.74, 10.3], [4.12, 3.43, 4.12], [8.47, 5.51, 7.77], [9.47, 2.51, 5.15], [10.03, 3.61, 7.22], [9.93, 0.11, 4.99], [8.72, 7.2, 5.92], [0.62, 7.99, 1.67], [1.18, 5.74, 2.54], [3.4, 4.83, 2.0], [4.53, 9.67, 10.23], [10.72, 2.37, 9.49], [6.47, 8.28, 10.31], [9.51, 10.85, 2.32], [8.87, 9.21, 9.58], [2.58, 1.98, 1.73], [8.75, 8.86, 4.2], [9.89, 0.24, 8.75], [9.42, 2.38, 2.65], [2.21, 7.92, 6.36], [1.32, 6.65, 8.64], [10.43, 1.36, 6.91], [10.75, 7.66, 10.31], [8.44, 6.92, 9.92], [5.0, 10.29, 3.69], [5.72, 3.53, 9.06], [1.89, 3.55, 3.41], [3.2, 1.03, 4.07], [5.76, 1.75, 7.62], [7.94, 1.25, 6.64]], "Hf": [[9.84, 5.87, 1.23], [0.69, 1.26, 3.4], [2.01, 0.8, 10.29], [8.81, 8.65, 1.43], [4.64, 4.04, 6.57], [0.17, 5.98, 6.39], [1.6, 3.04, 5.85], [7.17, 3.41, 4.26], [7.5, 0.17, 4.04]], "Ta": [[1.54, 10.44, 5.76], [6.11, 6.02, 8.6], [0.79, 9.3, 8.36], [7.78, 6.34, 3.51], [3.51, 7.74, 8.57], [5.08, 1.83, 2.44], [8.77, 0.67, 10.9], [10.25, 5.05, 9.43], [3.77, 10.68, 8.06], [8.3, 2.69, 8.85], [1.97, 6.04, 0.0], [3.74, 3.37, 10.86], [6.45, 8.38, 5.36], [6.35, 10.49, 1.06], [0.88, 3.57, 0.83], [10.42, 4.3, 3.66], [1.66, 3.81, 8.75], [2.82, 5.69, 4.56], [6.82, 10.71, 8.86], [8.88, 9.75, 6.87]]}}, "density": {"method": "The volume that VASP's r²SCAN gave after the learned potential's quench.", "known_error": "Against 31 measured amorphous metals it was 3% high on average, and its root-mean-square error in a change was 9%.", "g_per_cm3": 12.0}}